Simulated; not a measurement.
{"formula": "Zr8C3N2", "space_group": "C2/m", "property": "surface energy and work function", "of": {"face": "(1 1 0)", "termination": "2 Zr, with CN at 0.68 Å beneath it as cut"}, "method": {"name": "r²SCAN on a slab", "program": "dft", "known_error": "In our r²SCAN tests, work functions were 0.2 eV too low on average and up to 0.7 (37 faces of 16 crystals), and five elements' mean surface energies within 21% of measurement; compounds' are untested."}, "notes": ["The surface stress is rough: in our test on one face of a metal, it went from 0.8 to 1.9 N/m with the mesh and the thickness.", "The cut breaks 38.7 Zr–Zr (3.13 to 3.52 Å), 5.5 Zr–C (2.27 Å) and 5.5 Zr–N (2.34 Å) bonds per nm², for the two new faces together.", "The slab is bare and stoichiometric. A learned potential (PET-OMat) chose its cut and starting positions, from which r²SCAN relaxed it. A reconstruction may have been missed, and no other thickness was tried."], "structure": {"cell": {"a": 11.428, "b": 6.597, "c": 5.742, "beta": 109.82}, "sites": [["Zr", "4i", 0.1203, 0, 0.7411], ["Zr", "4i", 0.3761, 0, 0.2734], ["Zr", "8j", 0.1249, 0.2419, 0.2638], ["C", "2a", 0, 0, 0], ["C", "4h", 0, 0.2507, 0.5], ["N", "4i", 0.2501, 0, 0.5012]], "relaxed_in": "r²SCAN", "starting_structure": "a calculated one from the Alexandria database", "slab": {"atoms": 26, "thickness_A": 11.2, "surface_cell": {"a": 5.74, "b": 6.6, "gamma": 107.1}}}, "values": {"surface_energy_J_per_m2": 2.16, "work_function_eV": 3.17, "tensile_surface_stress_averaged_over_directions_N_per_m": 1.7, "outer_atoms_move_out_from_slab_middle_A": {"Zr": -0.12}}, "ground_state": {"method": "r²SCAN", "program": "dft", "energy_above_hull_meV_per_atom": 27, "magnetic_order": "none"}, "run_times": {"this_property": ["The learned potential PET-OMat, first guess at the structure, which DFT may not use (13 atoms): 7 s on 4 vCPUs (Intel Xeon).", "The learned potential PET-OMat, screening and relaxations of candidate slabs, 3 runs (at most 112 atoms): from 38 s (1 face) to 3.9 min (15 faces) on 16 vCPUs (AMD EPYC), summing to 5.2 min.", "r²SCAN relaxation in a fixed cell, 2 runs (cell with vacuum): 4 s (26 atoms, 42 k-points, 5 steps) and 6 s (65 atoms, 18 k-points, 6 steps) on one H100 GPU.", "r²SCAN relaxation in a fixed cell, 2 runs (cell with vacuum, 5 steps): 25 s (26 atoms, 36 k-points) and 90 s (52 atoms, 24 k-points) on 16 vCPUs.", "r²SCAN single point, 3 runs: from 81 s (65 atoms, 45 k-points, cell with vacuum) to 94 s (52 atoms, 45 k-points, cell with vacuum) on 16 vCPUs, summing to 4.3 min.", "r²SCAN single point, 4 runs: from 90 s (26 atoms, 90 k-points, cell with vacuum) to 2.6 min (13 atoms, 1,260 k-points) on 4 vCPUs, summing to 7.2 min.", "r²SCAN single point (26 atoms, 81 k-points, cell with vacuum): 4 s on one H100 GPU.", "Together these used 3.5 vCPU-hours and 13 s of an H100.", "These runs were for 4 cuts of its faces together."]}}